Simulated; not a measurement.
{"formula": "SrCo2Al9", "space_group": "P6/mmm", "property": "dilute substitutional solute", "of": {"solute": "Mo"}, "method": {"name": "r²SCAN supercell, relaxed in a fixed cell and corrected for its strain", "program": "dft", "known_error": "In pure non-magnetic metals, plain r²SCAN missed 22 measured heats of solution by 0.13 eV on average and up to 0.5, 32 changes of volume by 0.6 Å³ and up to 3.8, with transition metals' the worst, and 18 bindings with a vacancy by 0.07 eV and up to 0.2, and all three heats at saturation were 0.3 to 0.7 eV too high; no compound was checked."}, "notes": ["One atom of Mo took the place of one of Co or Al or Sr in a supercell of 72 atoms that repeats every 11.1 Å, and the atoms were relaxed in the fixed cell. Each of four unlike sites was calculated.", "Only the kinds of vacancy beside the solute were calculated, and the host's commonest may be another.", "An element's sites are numbered in the order in which the structure lists them."], "values": {"replaces": "Co", "heat_of_solution_from_its_element_eV": 0.86, "chemical_potential_of_the_replaced_atom_for_that_heat_from_its_element_eV": -1.75, "replaces_at_saturation": "Al", "site_at_saturation": ["Al", "3f", 0.5, 0, 0], "heat_of_solution_at_saturation_eV": 1.98, "change_of_volume_Å3_per_solute_atom": 13.7, "strongest_binding_with_a_neighbouring_vacancy_that_is_not_rare_at_that_chemical_potential_eV": 0.26, "that_vacancy_is_of": "Co"}, "structure": {"cell": {"a": 7.85, "c": 3.899}, "sites": [["Sr", "1a", 0, 0, 0], ["Co", "2c", "1/3", "2/3", 0], ["Al", "3f", 0.5, 0, 0], ["Al", "6m", 0.2152, 0.4304, 0.5]], "relaxed_in": "r²SCAN", "starting_structure": "a calculated one from the Materials Project"}, "ground_state": {"method": "r²SCAN", "program": "dft", "energy_above_hull_meV_per_atom": 0, "magnetic_order": "none"}, "notes_on_the_results": {"notes": ["Its heat of solution on Co is 0.86 eV, counted from bcc Mo (space group Im-3m). That is for the growth of the host that favours the solute most, with a chemical potential, counted from the element at 0 K, of −1.75 eV for Co, in equilibrium with elemental Al and solid SrAl₄ from the Materials Project. The heat would be 1.54 eV on Al1, 1.62 eV on Al2 and 2.81 eV on Sr, in the growth that favours each. So those differences needn't be site preferences. The Mo prefers the site of Co to that of Al1 by 1.03 eV where the host is grown poorest in Co, the site of Al1 to that of Co by 0.34 eV where it is poorest in Al, and the site of Co to that of Al1 by 0.84 eV where it is poorest in Sr. At saturation the heat on Al1 is 1.98 eV, with chemical potentials, counted from the elements at 0 K, of −0.44 eV for Mo and −0.35 eV for Al, in equilibrium with solid Mo₃Al₈ from the Materials Project, solid CoAl from the Materials Project and solid Sr₇Al₁₀ (structure by analogy). That heat depends on how stable solid Sr₇Al₁₀ really is, for which only a predicted structure was used. The higher the heat at saturation, the less dissolves.", "With the Mo on Co, relaxing moves the nearest atoms: 9 Al by between 0.02 Å inwards and 0.21 Å outwards. The Mo ends 0.23 Å off the site, and as nearest neighbours has 9 Al at 2.39 to 2.69 Å. By the cell's stress and the host's bulk modulus, each atom of Mo would swell the crystal by 13.7 Å³, or 79% of a mean atom's volume. For the fixed cell's strain, 0.03 eV has been taken off its energy there. For a large misfit, larger cells changed the heats by up to 0.2 eV in our three tests, and may change them by more. The Mo has next to no moment.", "On Al1 the Mo would change the volume by +2.3 Å³, has next to no moment, and has 2 Co at 2.33 Å and 8 Al at 2.77 Å. On Al2 it would change the volume by +1.3 Å³, has a moment of 0.77 μB, and has 2 Co at 2.50 Å and 8 Al at 2.76 to 2.82 Å. On Sr it would change the volume by −4.1 Å³, ends 1.52 Å off the site, has a moment of 1.48 μB, and has 4 Al at 2.54 to 2.77 Å and 1 Co at 3.02 Å.", "Its binding energy with a vacancy of Co at 3.90 Å is 0.26 eV, so they attract. There the Mo, which is on Co, moves 0.26 Å away from the empty site. With other neighbours it is 0.46 eV for Al2 at 2.53 Å. Each is counted from the solute and the vacancy in cells of their own, with every cell corrected for its strain. A lone vacancy takes 0.48 eV on Co, 2.42 eV on Al2 and 2.63 eV on Al1, in the growth for which the heat of solution is given. A kind that takes over 0.3 eV more than the cheapest is rare, and its binding doesn't count.", "With a vacancy of Al1 at 2.27 Å, the Mo moves over half way into the empty site, and the cell lies 1.89 eV under the two apart. That can part into other defects than those two, so it isn't counted as a binding, though it may be bound.", "No site between the atoms was calculated. Each cell was relaxed again after the Mo, or a lone vacancy's neighbour, had been pushed 0.3 Å off its place, so that no symmetry could hold it. That lowered the cell's energy by 0.15 eV for the lone Mo on Co and 0.84 eV for the lone Mo on Sr, and the results above are for those forms. A lower form may still have been missed. Zero-point motion and the entropy of vibrations are left out."]}, "run_times": {"this_property": ["Choice of a supercell: 2 s on 16 vCPUs (AMD EPYC).", "r²SCAN single point (12 atoms, 1,050 k-points): 54 s on 16 vCPUs (AMD EPYC).", "r²SCAN single point, 29 runs: from 35 s (72 atoms, 3×3×3 k-mesh, spin-polarised) to 10 min (72 atoms, 175 k-points, spin-polarised) on 16 vCPUs (AMD EPYC), summing to 65 min.", "r²SCAN relaxation in a fixed cell, 34 runs (3×3×3 k-mesh): from 19 s (72 atoms, 4 steps) to 5.0 min (72 atoms, spin-polarised, 11 steps) on 16 vCPUs (AMD EPYC), summing to 42 min.", "Together these used 29 vCPU-hours.", "Its runs, timed or not, include those on the perfect crystal, but not any shared ones behind its elements' energies and its competing phases."]}}